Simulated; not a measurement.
{"formula": "SmPd2Al3", "space_group": "P6/mmm", "property": "relaxed structure and ground state", "method": {"name": "r²SCAN+D3", "program": "our DFT code", "in_general": "The crystal is relaxed with density functional theory in our DFT code, a plane-wave PAW code, using r²SCAN+D3, with spin. That is r²SCAN, a meta-GGA functional, with the D3(BJ) correction for dispersion forces. DFT starts from a learned potential's guess (PET-MAD or PET-OMat) where that lies near the starting structure, and from the starting structure too where the guess goes far. A few collinear magnetic orders are tried wherever a moment survives, and the relaxation keeps the starting symmetry unless such an order lowers it. All this is at 0 K, for perfectly ordered crystals, without zero-point energy, spin–orbit coupling or a Hubbard U. D3 adds an attraction between pairs of atoms, whose strength goes by their elements and their numbers of neighbours. It is used with Becke–Johnson damping and without its three-body term. D4 has one, but its pair terms differ too, since they depend on charges and have other fitted numbers. In the binding between layers, chains or molecules, that difference outweighed the triples in about half of 38 crystals that we compared. For some elements the pairs' strength can change abruptly with the number of neighbours, which put steps of up to 75 meV per atom in the energies of their measured crystals as we scaled the cells. Such steps turned up with Cr, Mn, Fe, Co, Ni, Ge, Mo, Tc, Ru, Pd, In, Sn, W, Re, Tl and Pb, though seldom with some of them.", "caveats": ["Holding 4f in the core leaves false steps in formation energy. Beyond La's own error against measurement, our sesquioxides in plain r²SCAN are bound too weakly by 0.4 eV for each Pr, 0.25 for Nd and 0.1 for Sm, and too strongly by up to 0.1 for Tb to Er and 0.2 for Tm.", "The steps are smaller in alloys. The energy above competing phases mostly cancels these steps. A frozen 4f shell overstates the lanthanides' contraction. In our r²SCAN tests against measured cells, insulators' volumes were typically 2% too large with Pr or Nd and 1 to 2% too small with Dy to Tm, against 0.5% too large with Y, La or Lu.", "Our PAW files hold the 4f electrons of Sm in the core, as those of a trivalent ion, so its 4f moments and levels are left out unless a method treats that shell by name."]}, "notes": ["Sm is calculated as trivalent, with its 4f electrons held in the core, so their moment and levels are left out. Its PAW file is pslibrary's, regenerated by Quantum ESPRESSO 7.5's atomic code with an added f projector that was set by agreement with VASP.", "Holding 4f in the core leaves false steps in formation energy. Beyond La's own error against measurement, our sesquioxides in plain r²SCAN are bound too weakly by 0.4 eV for each Pr, 0.25 for Nd and 0.1 for Sm, and too strongly by up to 0.1 for Tb to Er and 0.2 for Tm. Gd's and Lu's, with 4f in the valence, are 0.15 and 0.2 too weak on that scale. The steps are smaller in alloys. The energy above competing phases mostly cancels these steps. A frozen 4f shell overstates the lanthanides' contraction. In our r²SCAN tests against measured cells, insulators' volumes were typically 2% too large with Pr or Nd and 1 to 2% too small with Dy to Tm, against 0.5% too large with Y, La or Lu.", "The dispersion term of r²SCAN+D3 can change abruptly with an atom's number of neighbours. As we scaled measured crystals' cells, this put steps of up to 2 meV per atom in the energies of some with Pd. We didn't check this crystal or its elements' references for such a step. One could make its cell and energy wrong."], "structure": {"cell": {"a": 5.376, "c": 4.196}, "sites": [["Sm", "1a", 0, 0, 0], ["Pd", "2c", "1/3", "2/3", 0], ["Al", "3g", 0.5, 0, 0.5]], "relaxed_in": "r²SCAN+D3", "starting_structure": "a measured one from the Crystallography Open Database", "before_relaxation": {"space_group": "P6/mmm", "cell": {"a": 5.413, "c": 4.2}, "sites": [["Sm", "1a", 0, 0, 0], ["Pd", "2c", "1/3", "2/3", 0], ["Al", "3g", 0.5, 0, 0.5]]}}, "values": {"volume_Å3_per_atom": 17.51, "density_g_per_cm3": 7.02, "band_gap_eV": 0.0, "magnetic_order_without_4f_moments": "none"}, "measured": ["Measured at an unlisted temperature: a = 5.413 Å and c = 4.200 Å (Physik (Berlin) 186, 661, 1993; COD 1522065). The relaxed volume is 1.5% smaller."], "notes_on_the_results": {"notes": ["Relaxed SmPd₂Al₃: space group P6/mmm, 6 atoms in the primitive cell, 17.51 Å³ per atom, 7.02 g/cm³", "Neighbours: Sm has 6 Pd at 3.10 Å and 12 Al at 3.41 Å. Pd has 6 Al at 2.61 Å, 3 Sm at 3.10 Å and 3 Pd at 3.10 Å. Al has 4 Pd at 2.61 Å, 4 Al at 2.69 Å and 4 Sm at 3.41 Å [icosahedron].", "Formation energy: −0.899 eV per atom, from rhombohedral Sm (space group R-3m), fcc Pd (space group Fm-3m, ferromagnetic in r²SCAN+D3, unlike the real metal; the moments lower it by about 10 meV per atom) and fcc Al (space group Fm-3m).", "Magnetism: no moments. No lower state came from starting with parallel spins. Sm's 4f moment is left out, since its 4f electrons are held in the core.", "Band gap (r²SCAN+D3): none, so it is a metal. The density of states at the Fermi level, averaged over about 0.1 eV, is 0.39 per eV per atom."]}, "run_times": {"this_calculation": ["The learned potential PET-OMat, first guess at the structure, which DFT may not use (6 atoms): 8 s on 4 vCPUs (AMD EPYC).", "Our DFT code, r²SCAN+D3 single point, 5 runs (6 atoms): from 6 s (150 k-points, spin-polarised) to 9 s (972 k-points) on 4 vCPUs (AMD EPYC), summing to 36 s.", "Our DFT code, r²SCAN+D3 relaxation, 2 runs (6 atoms): 10 s (441 k-points, 5 steps) and 15 s (972 k-points, 4 steps) on 4 vCPUs (AMD EPYC).", "Our DFT code, r²SCAN+D3 single point with band energies (6 atoms, 640 k-points, bands at 171 k-points): 10 s on 4 vCPUs (AMD EPYC).", "s-dftd3, D3 dispersion energies at several volumes (6 atoms): 1 s on 4 vCPUs (AMD EPYC).", "Together these used 5.3 vCPU-minutes."]}}